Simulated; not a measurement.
{"formula": "SrPd2CuGa4", "space_group": "R-3m", "property": "Bader charges", "method": {"name": "r²SCAN, with Bader's analysis of the density", "program": "our DFT code", "known_error": "In our tests on over 100 crystals, our DFT code's and VASP's mean charges of an element differed by 0.01 e in the median, and by about 0.3 e at most, in perchlorates, where our DFT code's match a calculation with all the electrons."}, "notes": ["Sites are numbered by element in the order of the structure's list, and are given only where an element's atoms differ by 0.05 e or more.", "A Bader charge is not an oxidation state: in a salt it's usually smaller, and in an alloy it also counts how the atoms share the space.", "Our own script averages the atoms' charges, and gives any maximum of the density on a bond between two like atoms of a non-metal or metalloid to those atoms.", "Electrons between the atoms, as in an electride, count as an atom's unless the density has a maximum there."], "structure": {"cell": {"a": 4.265, "c": 27.839}, "sites": [["Sr", "3a", 0, 0, 0], ["Pd", "6c", 0, 0, 0.2288], ["Cu", "3b", 0, 0, 0.5], ["Ga", "6c", 0, 0, 0.1329], ["Ga", "6c", 0, 0, 0.408]], "relaxed_in": "r²SCAN", "starting_structure": "a calculated one from the Alexandria database"}, "values": {"mean_charges_e": {"Sr": 1.37, "Pd": -0.87, "Cu": -0.06, "Ga": 0.11}, "charges_of_unlike_sites_e": {"Ga1": 0.38, "Ga2": -0.17}, "mean_basin_volumes_Å3": {"Sr": 20.5, "Pd": 21.0, "Cu": 12.5, "Ga": 17.8}}, "ground_state": {"method": "r²SCAN", "program": "our DFT code", "energy_above_hull_meV_per_atom": 97, "magnetic_order": "none"}, "run_times": {"this_property": ["Our DFT code, r²SCAN single point with Bader charges (8 atoms, 722 k-points): 22 s on 4 vCPUs (AMD EPYC)."]}}